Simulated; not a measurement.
{"formula": "Hf2N", "space_group": "P-3m1", "property": "optical response and colour of a metal", "method": {"name": "r²SCAN", "program": "dft", "known_error": "In our tests on 21 metals, its reflectance near 633 nm missed the measured one by 4 percentage points in the median, but by 19 to 28 in copper, TiN and AuAl₂, and in an earlier test by 38 in VN."}, "notes": ["The spectrum is that of independent particles, without local fields or spin–orbit coupling. The free electrons' damping isn't calculated, but taken as 0.1 eV. The transitions between bands are smeared by 0.1 eV, and their lifetimes, which would smooth peaks and dips, are left out.", "A reflectance is a flat surface's at normal incidence, and the colour is that of its mirror reflection in daylight. They and ε are means over polarisations. The film is free-standing and has that mean ε, and the sunlight is AM1.5G. The sphere is far smaller than the wavelength, and a value for a range is a mean over photon energy.", "The lowest plasmon is taken as the first energy at which ε₁ rises through zero with an ε₂ under 2, or under 5 if that zero is sharp. The strongest peak of energy loss can lie far higher. Over 8 eV ε₁ often grazes zero, so the plasmon can be many eV wide, and another zero could have counted. Its energy hasn't been tested against measurement."], "values": {"unscreened_plasma_energy_of_free_electrons_eV": 4.2, "least_unscreened_plasma_energy_over_polarisations_eV": 4.06, "polarisation_of_plasmon_and_onset": "none, as they are those of the mean ε", "lowest_plasmon_eV": 16.81, "interband_onset_eV": null, "reflectance_percent": {"450 nm": 42, "550 nm": 43, "633 nm": 41, "650 nm": 41}, "permittivity_at_633_nm": {"ε1": 5.8, "ε2": 12}, "interband_ε2": {"0.5 eV": 11, "0.75 eV": 17, "1 eV": 21, "1.25 eV": 19, "1.5 eV": 13, "2 eV": 13, "3 eV": 10, "5 eV": 7.6}, "colour_CIELAB": {"L*": 71, "a*": -1, "b*": 2, "C*": 2}, "sunlight_absorbed_by_an_opaque_piece_percent": 53, "daylight_through_a_10_nm_film_percent": 33, "width_of_hyperbolic_range_eV": 0.0, "absorption_of_a_small_sphere_in_water_um2_per_um3": {"400 to 700 nm": 16, "700 to 1350 nm": 7.7}, "mean_interband_ε2_from_800_to_2500_nm": 17}, "structure": {"cell": {"a": 3.224, "c": 5.165}, "sites": [["Hf", "2d", "1/3", "2/3", 0.2477], ["N", "1a", 0, 0, 0]], "relaxed_in": "r²SCAN", "starting_structure": "a calculated one from the Alexandria database"}, "ground_state": {"method": "r²SCAN", "program": "dft", "energy_above_hull_meV_per_atom": 0, "magnetic_order": "none"}, "notes_on_the_results": {"notes": ["The free electrons' plasma energy is 4.20 eV (4.1 across c and 4.5 along c). The mean ε₁ first rises through zero at 0.88 eV, but with an ε₂ of 21 that is too damped to count as a plasmon. The lowest zero that is sharp, or has little loss, is the plasmon at 16.81 eV.", "Up to 8 eV, the mean ε₂ of the transitions between bands has local peaks of 21 at 1.0 eV, 13 at 2.2 eV and 7.6 at 6.3 eV. It is already over 1 at 0.3 eV, the lowest energy that is looked at, so no onset is given. A clear window, in which it stays under 1 just above the plasmon, is looked for only where the plasmon lies under 5 eV.", "At 633 nm, depending on the polarisation, it reflects 40% across c and 44% along c, a contrast of 4 points.", "The absorption of a small sphere of it in water has no strong, clear peak between 0.5 and 5 eV, but rises to 48 μm² per μm³ by 5 eV. The sphere's plasmon needs ε₁ near −3.5 and a small ε₂.", "From 0.84 eV to 1.85 eV, ε₁ is negative for one polarisation and positive for another, and that is the widest of several such stretches. But to count as hyperbolic it has to be larger in size than ε₂ in both, and no such range is 0.05 eV wide. Within that stretch it comes nearest at 1.53 eV, where ε is 4.0 + 10i across c and −6.4 + 17i along c."]}, "run_times": {"this_property": ["r²SCAN single point with independent-particle optics (3 atoms, 1,728 k-points, 25 empty bands): 5.0 min on 4 vCPUs (AMD EPYC)."]}}